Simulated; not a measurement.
{"formula": "Mg3IrGa", "space_group": "Pmmn", "property": "electric field gradients and quadrupole couplings", "method": {"name": "r²SCAN", "program": "dft", "known_error": "These runs use's own PAW data, which differ from the ground state's."}, "notes": ["The gradients are for atoms at rest. Vzz is the tensor's principal value of largest size. A coupling is the size of eQVzz/h, for the isotope's tabulated quadrupole moment Q (Stone, IAEA, INDC(NDS)-0833, 2021). A site's number counts its element's sites in the structure's order.", "Spin–orbit coupling is left out, which can move the gradients at and beside Ir. In our tests it moved some heavy elements' by next to nothing, and Bi's in Bi₂Se₃ by over half."], "caution": "Some of these results are doubtful; see the notes after them.", "values": {"sites": {"Mg1": {"Vzz_1e21_V_per_m2": 3.64, "asymmetry": 0.7, "isotope": "25Mg", "quadrupole_coupling_size_MHz": 17.5, "highest_NQR_line_MHz": 4.87}, "Mg2": {"Vzz_1e21_V_per_m2": -1.52, "asymmetry": 0.69, "isotope": "25Mg", "quadrupole_coupling_size_MHz": 7.31, "highest_NQR_line_MHz": 2.04}, "Ir": {"Vzz_1e21_V_per_m2": 10.1, "asymmetry": 0.49, "Vzz_axis": "along b", "isotope": "191Ir", "quadrupole_coupling_size_MHz": 199, "highest_NQR_line_MHz": 104}, "Ga": {"Vzz_1e21_V_per_m2": -11.4, "asymmetry": 0.73, "isotope": "69Ga", "quadrupole_coupling_size_MHz": 47.2, "highest_NQR_line_MHz": 25.6}}}, "structure": {"origin_choice": 2, "cell": {"a": 4.48, "b": 7.923, "c": 5.209}, "sites": [["Mg", "2a", 0.25, 0.25, 0.2372], ["Mg", "4e", 0.25, 0.0592, 0.7047], ["Ir", "2b", 0.25, 0.75, 0.5083], ["Ga", "2b", 0.25, 0.75, 0.0335]], "relaxed_in": "r²SCAN", "starting_structure": "a calculated one from the Alexandria database"}, "ground_state": {"method": "r²SCAN", "program": "dft", "energy_above_hull_meV_per_atom": 85, "magnetic_order": "none"}, "notes_on_the_results": {"notes": ["By Löwdin's projections in the DFT code, Ir's d orbitals hold 8.65 electrons, and dxy + dx²−y² − (dxz + dyz)/2 − dz² is −0.16, with z along the axis of Vzz. These counts move charge from anions to cations, so they compare only between sites with like neighbours, and to about 0.03 electron. A positive imbalance makes Vzz more positive, but uneven p orbitals, which aren't counted, often outweigh it.", "The gradient at Ir is less sure than the known error says.", "At Mg1, Mg2 and Ga, a coarser mesh of k-points may change the gradient by up to a quarter, or by 0.04 × 10²¹ V/m² where it is small."]}, "run_times": {"this_property": ["r²SCAN single point with electric field gradients (10 atoms, 2,016 k-points): 3.3 min on 4 vCPUs (Intel Xeon).", "r²SCAN single point with electric field gradients on a coarser k-mesh as a check (10 atoms, 1,008 k-points): 51 s on 4 vCPUs (Intel Xeon).", "r²SCAN single point (10 atoms, 490 k-points): 32 s on 4 vCPUs (Intel Xeon).", "Together these used 19 vCPU-minutes."]}}